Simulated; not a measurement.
{"material": "amorphous Sn₇₆Zn₁₃Ge₁₁ oxide", "nominal_atomic_percent": {"Ge": 3.83, "O": 65.16, "Sn": 26.48, "Zn": 4.53}, "how_its_cells_were_made": "The learned potential PET-MAD-S 1.6 cooled 6 melts of about 100 atoms (starting temperature 3300 to 3900 K) at 73 to 85 K/ps, with its pressure corrected to DFT's, to 45% of their starting temperature, and then to 300 K in a few ps. VASP, in r²SCAN+rVV10 without spin, then relaxed each glass's atoms and volume at 0 K. Springs kept the hot anions from pairing. So fast a quench leaves more disorder than a real glass has, and the composition may really crystallise or unmix.", "cells": 6, "density": {"method": "The volume that VASP's r²SCAN+rVV10 gave after the learned potential's quench.", "known_error": "It was 4% from the measured density (root mean square) in 45 oxide glasses and dense films.", "g_per_cm3": 6.31}, "thermal_conductivity": {"method": "Calculated by the harmonic theory of Allen and Feldman, in r²SCAN+rVV10 without spin, by our plane-wave PAW DFT code. That relaxed each cell's atoms again at its volume, to 0.003 eV/Å, and found its force constants by perturbation theory, at 500 eV and Γ. They were interpolated to 4×4×4 wavevectors, with the long-ranged forces of the Born charges. A mode's diffusivity sums its couplings to the others by the heat flux, and we gave that sum's delta function a Gaussian's standard deviation of 1.1 meV, which is four spacings of the lower half of the modes. The modes have Bose–Einstein statistics, and the structure is frozen at every temperature. Anharmonicity, the long free paths of sound waves, any electrons' heat and a film's interfaces are left out.", "known_error": "It usually reads low, and it failed its check on films. For about 55 bulk oxide glasses at room temperature, it gave a median 0.8 of the measured value, and 0.65 to 1.1 for eight in ten. About a quarter of those were measured as diffusivities, which we multiplied by our own heat capacities. For 19 oxide and nitride films the median was 0.8 too, but that range was 0.5 to 1.6, and it predicted the changes between one laboratory's films no better than assuming none. In–Zn and In–Ga–Zn oxides read 0.45 to 0.75, and no oxide of Hf or Zr could be checked. Other temperatures are nearly unchecked, and the cold values can be much lower still, as Si₃N₄'s was at 100 K.", "numerical_tests": "In tests on three to fourteen oxide cells each, other k-points, a higher cutoff or HSE06 moved the value at 300 K by under 2%. Twice the atoms moved Al₂O₃'s by 2%, and SiO₂'s by −1 ± 8%. VASP's force constants, with our own sum, agreed within 3% in two cells.", "at_300_k_w_per_m_k": 0.796, "its_standard_error_over_the_cells": 0.01, "by_cell_at_300_k_w_per_m_k": {"1": 0.803, "2": 0.739, "3": 0.796, "4": 0.838, "5": 0.783, "6": 0.814}, "thermal_diffusivity_at_300_k_mm2_per_s": 0.321, "by_temperature_w_per_m_k": {"100 K": 0.43, "150 K": 0.575, "200 K": 0.675, "250 K": 0.746, "300 K": 0.796, "400 K": 0.857, "500 K": 0.891, "600 K": 0.911}}, "minimum_thermal_conductivity": {"method": "Cahill and Pohl's formula, for comparison, with the speeds of sound from Voigt's averages of VASP's r²SCAN+rVV10 elastic constants. For those a learned potential proposed how the ions follow a strain.", "known_error": "For about 75 oxides and nitrides, the value at 300 K was a median 1.0 times the measured one, and 0.7 to 1.6 for eight in ten. Such cells' Young's moduli average about a fifth under the measured ones, so the speeds are probably a tenth low.", "longitudinal_and_transverse_speeds_km_per_s": [5.29, 2.73], "at_300_k_w_per_m_k": 0.98, "at_high_temperature_w_per_m_k": 1.1}, "thermodynamics": {"method": "Our harmonic sums over the same r²SCAN+rVV10 modes of our DFT code, at constant volume.", "known_error": "They weren't checked against measurements. They leave out anharmonicity, expansion, the glass transition and the configurational entropy.", "heat_capacity_j_per_g_k": {"100 K": 0.164, "150 K": 0.246, "200 K": 0.309, "250 K": 0.358, "300 K": 0.393, "400 K": 0.439, "500 K": 0.466, "600 K": 0.482}, "vibrational_entropy_at_300_k_j_per_k_and_mole_of_atoms": 19.7, "zero_point_energy_mev_per_atom": 69.1}, "vibrations": {"method": "Our sums over the same harmonic r²SCAN+rVV10 modes and Allen–Feldman diffusivities of our DFT code, with the cells pooled. A participation ratio is 1 where all atoms share a mode's energy equally.", "known_error": "They weren't checked against measurements. In four cells of various glasses, VASP's wavenumbers agreed within about 5 cm⁻¹ (root mean square). So small a cell describes the lowest band poorly, and overstates a localised mode's participation ratio.", "columns": ["per cent of the modes", "their mean diffusivity in mm²/s", "per cent of the conductivity at 300 K", "their mean participation ratio at Γ", "per cent of the infrared intensity at Γ, by the Born charges of every cell"], "by_wavenumber_per_cm": {"0 to 50": [1.4, 1.003, 5.6, 0.15, 0.1], "50 to 100": [7.0, 0.522, 15.0, 0.26, 0.9], "100 to 150": [10.0, 0.426, 17.3, 0.31, 1.8], "150 to 200": [9.8, 0.389, 14.9, 0.37, 4.3], "200 to 250": [9.4, 0.333, 11.8, 0.4, 6.9], "250 to 300": [8.2, 0.259, 7.7, 0.39, 7.5], "300 to 350": [6.6, 0.212, 4.8, 0.33, 7.9], "350 to 400": [5.4, 0.201, 3.5, 0.29, 8.7], "400 to 450": [5.8, 0.204, 3.5, 0.25, 9.6], "450 to 500": [6.2, 0.23, 3.9, 0.27, 10.8], "500 to 550": [5.9, 0.246, 3.7, 0.25, 11.2], "550 to 600": [5.3, 0.246, 3.0, 0.24, 8.6], "600 to 650": [5.0, 0.225, 2.3, 0.2, 6.9], "650 to 700": [4.6, 0.197, 1.7, 0.18, 4.8], "700 to 750": [3.9, 0.147, 1.0, 0.13, 3.8], "750 to 800": [2.9, 0.087, 0.4, 0.08, 2.5], "800 to 850": [1.9, 0.039, 0.1, 0.04, 1.8], "850 to 900": [0.6, 0.021, 0.0, 0.02, 0.8], "900 to 950": [0.2, 0.019, 0.0, 0.02, 0.5]}}, "dielectric_response": {"method": "Perturbation theory in r²SCAN+rVV10 by our DFT code, on a shifted 2×2×2 mesh, with the ions' part from the harmonic modes at Γ. One soft mode can dominate that part in a cell, so these are medians over every cell.", "known_error": "These weren't themselves checked against measurements. In 356 oxide cells both constants were a median 2% above those of a method in VASP, whose static constant erred by about 25% against measured oxides. That one was 1.6 to 1.8 times too high for five of nine films with much La or Zr, and only 0.4 to 0.6 of the four highest measured constants, those of Nb₂O₅, SrTa₂O₆, LaLuO₃ and a bismuth borate.", "electronic_dielectric_constant": 4.21, "static_dielectric_constant": 14.3, "mean_born_charges_e": {"Ge": 3.73, "O": -2.05, "Sn": 4.12, "Zn": 2.3}}, "run_times": ["r²SCAN+rVV10 relaxation, perturbation theory with a field and Allen–Feldman sums in our DFT code, 6 runs (98 to 101 atoms): 498 to 711 s each on 16 vCPUs (AMD EPYC)."]}